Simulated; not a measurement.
{"formula": "Cs2GeS4", "space_group": "C2/m", "property": "refractive index and optical absorption", "method": {"name": "r²SCAN+rVV10 by independent particles, moved to HSE06's gap, without excitons, local fields, phonons or spin–orbit coupling", "program": "dft", "known_error": "In our tests on 54 crystals with direct gaps over 1.2 eV, it missed the refractive index measured below the gap by 3% on average, while Abbe numbers were about a quarter too high, and absorption near the edge was often only half the measured."}, "notes": ["Local fields, which are strong in a molecule or a molecular ion, would lower the index most along its bonds, and can halve the birefringence.", "The onsets share the error of HSE06's gap. In our tests on 150 semiconductors to which it gave 1 to 4 eV, HSE06 missed the measured gap by 0.3 eV on average, and was up to about 1 eV too narrow in ionic ones.", "Coordinates of k are in the reciprocal axes of the conventional cell.", "The remaining notes are on the crystal's structure and ground state.", "The gap in r²SCAN+rVV10 is typically 20 to 30% too narrow, by our tests."], "caution": "The crystal's structure or ground state is in some doubt; see the notes after the results.", "structure": {"cell": {"a": 14.688, "b": 7.335, "c": 9.768, "beta": 122.42}, "sites": [["Cs", "4i", 0.0841, 0, 0.3493], ["Cs", "4i", 0.336, 0, 0.2122], ["Ge", "4i", 0.3427, 0, 0.7968], ["S", "4i", 0.1858, 0, 0.765], ["S", "4i", 0.3744, 0, 0.6067], ["S", "8j", 0.0795, 0.2559, 0.0306]], "relaxed_in": "r²SCAN+rVV10", "starting_structure": "a measured one from the Crystallography Open Database"}, "values": {"refractive_index_at_long_wavelengths": 2.02, "electronic_permittivity": 4.06, "refractive_index_at_589_nm": 2.09, "refractive_index_at_589_nm_by_polarisation": {"along b": 1.98, "at 14° from c": 2.04, "at 18° from a": 2.23}, "birefringence_at_long_wavelengths": 0.221, "birefringence_at_589_nm": 0.251, "abbe_number": 18, "onset_of_direct_absorption_at_1_per_μm_eV": 3.82, "onset_above_band_gap_eV": 0.4, "onset_of_direct_absorption_at_10_per_μm_eV": 4.12, "direct_absorption_at_589_nm_per_μm": 0, "efficiency_of_an_ideal_solar_cell_0.5_μm_thick_by_direct_absorption_percent": 0.5}, "ground_state": {"method": "r²SCAN+rVV10", "program": "dft", "energy_above_hull_meV_per_atom": 0, "magnetic_order": "none"}, "notes_on_the_results": {"notes": ["Every transition is moved up by 0.72 eV, which makes the least direct gap 3.46 eV, as in HSE06. The band gap in HSE06 is 3.42 eV, and without phonons nothing is absorbed between the two.", "The transition across r²SCAN+rVV10's least direct gap, at a point near k = (0.69, 0, −0.73), is weak: its Kane energy 2|p|²/m is 0.01 eV, as a mean over polarisations. The first transition at that point whose mean Kane energy is 1 eV or more lies 1.00 eV higher.", "Direct absorption that is under 1 per μm, but can still matter in a thick piece, begins at the least direct gap of 3.46 eV.", "Some polarisation reaches 1 per μm at 3.58 eV, and at 4.01 eV all of them do, a spread of 0.43 eV. The first polarisation lies along b and the last at 14° from c, 90° apart. In between, the strongest absorption falls back to 1.4 per μm, at 3.67 eV.", "Up to 10 eV, the mean ε₂, smoothed, has peaks of 3.5 at 4.7 eV, 6.0 at 6.7 eV, 6.7 at 8.3 eV and 6.0 at 9.0 eV.", "The remaining notes are on the crystal's structure and ground state.", "Learned potentials relaxed some other structures of this formula and put them higher, and DFT didn't calculate them, so one may still be lower."]}, "run_times": {"this_property": ["HSE06 single point with band energies (14 atoms, 3×3×3 k-mesh, bands at 7 k-points): 28 s on 16 vCPUs (AMD EPYC).", "r²SCAN+rVV10 single point with independent-particle optics, 2 runs (14 atoms, 45 k-points): 46 s (1 k-point for the optics, 32 empty bands) and 7.2 min (78 empty bands) on 4 vCPUs (AMD EPYC).", "Together these used 39 vCPU-minutes."]}}